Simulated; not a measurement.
{"formula": "Y2MgRh5B2", "space_group": "P4/mbm", "property": "Bader charges", "method": {"name": "r²SCAN, with Bader's analysis of the density", "program": "our DFT code", "known_error": "In our tests on over 100 crystals, our DFT code's and VASP's mean charges of an element differed by 0.01 e in the median, and by about 0.3 e at most, in perchlorates, where our DFT code's match a calculation with all the electrons."}, "notes": ["Sites are numbered by element in the order of the structure's list, and are given only where an element's atoms differ by 0.05 e or more.", "A Bader charge is not an oxidation state: in a salt it's usually smaller, and in an alloy it also counts how the atoms share the space.", "Our own script averages the atoms' charges, and gives any maximum of the density on a bond between two like atoms of a non-metal or metalloid to those atoms.", "Electrons between the atoms, as in an electride, count as an atom's unless the density has a maximum there."], "structure": {"cell": {"a": 9.601, "c": 3.154}, "sites": [["Y", "4g", 0.1762, 0.6762, 0], ["Mg", "2a", 0, 0, 0], ["Rh", "2c", 0, 0.5, 0.5], ["Rh", "8j", 0.07, 0.2252, 0.5], ["B", "4g", 0.3773, 0.8773, 0]], "relaxed_in": "r²SCAN", "starting_structure": "a calculated one from the Alexandria database"}, "values": {"mean_charges_e": {"Y": 1.69, "Mg": 1.56, "Rh": -0.93, "B": -0.14}, "charges_of_unlike_sites_e": {"Rh1": -0.54, "Rh2": -1.03}, "mean_basin_volumes_Å3": {"Y": 13.2, "Mg": 5.5, "Rh": 19.5, "B": 7.9}}, "ground_state": {"method": "r²SCAN", "program": "our DFT code", "energy_above_hull_meV_per_atom": 0, "magnetic_order": "none"}, "run_times": {"this_property": ["Our DFT code, r²SCAN single point with Bader charges (20 atoms, 324 k-points): 19 s on 16 vCPUs (Intel Xeon)."]}}